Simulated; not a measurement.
{"property": "adsorption energy", "adsorbate": "C2H6", "adsorbate_name": "ethane", "adsorbate_formula": "C2H6", "surface": "bare MgO(100)", "series": ["Adsorption of ethyl compounds, EtX, on bare MgO(100), changing the head group X", "Adsorption of C2H6 on bare oxides, changing the oxide"], "definition": "The energy of the slab with one adsorbate, less those of the relaxed clean slab and the free adsorbate, so that a negative one means binding. It has no zero-point, thermal or spin–orbit term.", "method": "Plane-wave PAW DFT, with a dipole correction and Gaussian smearing of 0.01 eV, extrapolated to none. r²SCAN+rVV10 relaxed the slabs at a cutoff of 570 eV with the Γ point. rev-vdW-DF2, RPBE-D3, HSE06-D3 and ωB97M-V are self-consistent single points on those structures, at 510 eV (570 for ωB97M-V). D3 is the dftd3 library's, with zero damping for RPBE and Becke–Johnson damping for HSE06. The free adsorbate is in a box, at Γ. The DFT code's cutoffs are the middle of a smooth edge, and its single points have its search for lower electronic states. The slab's runs have no spin, and that with the adsorbate was tested for a magnetic state.", "slab": "The slab was cut from the bulk crystal, with 3 planes, of which the lowest is held. Its back is bare and relaxed. Its cell has 48 Mg and 48 O, and one adsorbate on one side, which is 0.71 per nm².", "search": "The learned potential PET-MAD with D3 proposed poses from 80 starts and 48 further moves. DFT took a few steps in 10 trials, and went on to relax 4. The search was for the whole molecule, and didn't look for its reactions, whose products may lie much lower. Starts were put in contact, so a barrier may lie between the gas and a structure here.", "known_errors": "Against 25 measured energies of small molecules on bare MgO, TiO₂ and ZnO, r²SCAN+rVV10 passed our check. It missed them by 0.12 eV on average (20% of their mean), always binding too strongly, and changes between like cases by 0.08 eV (23%). The other methods' errors in the energies were 9% in rev-vdW-DF2, 17% in RPBE-D3, 24% in HSE06-D3 and 19% in ωB97M-V. In 76 adsorptions of molecules on silicon and, less often, its oxide and nitride, mostly weak ones, the mean differences from our values corrected to CCSD(T) were 8% (0.05 eV) for r²SCAN+rVV10, 10% for rev-vdW-DF2, 12% for ωB97M-V, 15% for RPBE-D3 and 17% for HSE06-D3. In 70 random cases, two searches that were at least as thorough as this one differed by over 0.05 eV in five (by up to 1.2 eV, or about 50%), and in a sixth only one of them found a minimum with the molecule whole. So a lower structure is missed in a few per cent or more. In 25 cases, 1.3 to 2 times the area moved the energy by 0.02 eV on average (1%), and 0.19 at most. In 27 cases on nine crystalline faces, a slab half as thick again moved it by 0.01 eV on average (1%) and 0.08 at most, but on rutile TiO₂(110) the thickness moved it by up to 0.3 eV (12%).", "adsorption_energy_eV": {"r²SCAN+rVV10": -0.25, "rev-vdW-DF2": -0.19, "RPBE-D3": -0.33, "HSE06-D3": -0.35, "ωB97M-V": -0.26}, "agreement": "The 5 functionals agree on the sign. They span 0.16 eV, or 64% of r²SCAN+rVV10's value.", "in_r²SCAN+rVV10": {"geometry": {"about": "A bond here is a distance within 0.4 Å of the sum of two covalent radii, or 0.3 Å with H.", "binding": "No atom of it is within bonding distance of the surface, and it has no ordinary hydrogen bond.", "pair_that_comes_nearest_to_a_bond_ang": {"adsorbate H to surface Mg": 2.56}, "height_of_its_lowest_C_over_the_outermost_Mg_and_O_ang": 3.01, "its_most_changed_bonds_free_and_adsorbed_ang": {"C–H": [[1.091, 1.095], [1.091, 1.095], [1.091, 1.092], [1.091, 1.092]], "C–C": [[1.522, 1.522]]}, "largest_move_in_the_slab_but_for_H_ang": {"Mg": 0.02}, "shortest_distance_to_its_periodic_images_ang": 9.5}, "parts_of_the_energy_eV": {"straining_the_slab": 0.0, "straining_the_adsorbate": 0.0, "joining_the_two_in_those_shapes": -0.25}, "rVV10's_term_within_the_whole_eV": -0.14, "bader_charges_e": {"net_on_the_adsorbate's_atoms": -0.03}, "dipole_of_the_free_adsorbate_debye": 0.0, "shift_of_the_vacuum_level_on_adsorption_eV": -0.05, "structure": {"about": "In Å, from the slab's nearest atom, with z along the outward normal.", "cell_ang": [[11.866, 0.0, 0.0], [0.0, 11.866, 0.0], [0.0, 0.0, 25.0]], "adsorbate": ["C 0.12 0.09 3.01", "C 1.14 1.08 3.55", "H 0.60 -0.68 2.40", "H -0.64 0.60 2.40", "H -0.41 -0.43 3.81", "H 1.65 1.58 2.73", "H 1.89 0.58 4.17", "H 0.66 1.85 4.17"], "nearest_atoms_of_the_slab": ["Mg 0.00 0.00 0.00", "O 1.49 -1.48 0.02", "O -1.48 1.49 0.02", "O 1.49 1.49 0.02", "O -1.48 -1.48 0.02", "Mg 2.97 2.97 -0.02", "Mg 0.00 -2.97 -0.02", "Mg -2.97 0.00 -0.02", "Mg 2.97 0.00 -0.02", "Mg 0.00 2.97 -0.02", "O 4.45 1.49 0.02"]}}, "orbital_levels_from_the_vacuum_eV": {"about": "A thin slab's edges differ from a thick crystal's, and may be those of either face. An empty level within 1.2 eV of the vacuum is left out.", "r²SCAN+rVV10": {"clean_slab_over_the_whole_zone": {"highest_filled": -5.45, "lowest_empty": -1.36}, "free_adsorbate": {"highest_filled": -8.42}, "with_the_adsorbate_on_the_mesh": {"highest_filled": -5.4, "lowest_empty": -1.3, "shares_of_those_on_the_adsorbate": [0.0, 0.07]}}, "HSE06": {"clean_slab_over_the_whole_zone": {"highest_filled": -6.1, "lowest_empty": -1.22}, "free_adsorbate": {"highest_filled": -9.18}, "with_the_adsorbate_on_the_mesh": {"highest_filled": -6.07, "shares_of_those_on_the_adsorbate": [0.0]}}}, "runs_below": "They are those on the slab with its adsorbate, and any that ran out of memory. The references' had like inputs, and are left out with their warnings. The first steps were stopped after six on purpose, which the DFT code can call a failure.", "run_times": ["search for poses with the learned potential PET-MAD-S 1.6.0 and D3 (104 atoms): 591 s on 16 vCPUs (Intel Xeon).", "r²SCAN+rVV10 first steps from several poses in the DFT code, 3 runs (104 atoms): 279 to 739 s each on 8 vCPUs (AMD EPYC).", "r²SCAN+rVV10 relaxation, 4 runs (104 atoms): 25 to 474 s each on 8 vCPUs (AMD EPYC, Intel Xeon).", "r²SCAN+rVV10 single point, 2 runs (104 atoms): 242 to 472 s each on 8 vCPUs (Intel Xeon).", "rev-vdW-DF2 and RPBE single points (104 atoms): 23 s on 8 vCPUs (AMD EPYC).", "HSE06 single point (104 atoms): 581 s on 8 vCPUs (Intel Xeon).", "ωB97M-V single point (104 atoms): 855 s on 8 vCPUs (AMD EPYC)."]}